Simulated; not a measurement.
{"formula": "YFe2Al2C", "space_group": "P4/mmm", "property": "electric field gradients and quadrupole couplings", "method": {"name": "r²SCAN", "program": "dft", "known_error": "In our tests on 74 crystals, none a known magnet or with a U, 83 quadrupole couplings lay typically 10% from the measured ones, but small ones can be far off, and in four salts with nearly degenerate d orbitals Fe's Mössbauer splittings were mostly 1.6 to 3 times too large."}, "notes": ["The gradients are for atoms at rest. Vzz is the tensor's principal value of largest size. A coupling is the size of eQVzz/h, for the isotope's tabulated quadrupole moment Q (Stone, IAEA, INDC(NDS)-0833, 2021).", "The gradients are those of the magnetic state, whose order, uneven filling of the orbitals or slight distortion can give a site a gradient or an asymmetry that the structure's symmetry forbids. Where it makes a site's atoms differ, the largest is given. An NQR line leaves out the hyperfine field of that order, which would split it.", "The remaining notes are on the crystal's structure and ground state.", "r²SCAN puts the magnetic metals Cr, Fe and Co too low in energy beside many of their compounds, so one that has been made can seem unstable, most of all where that element is among its competing phases.", "r²SCAN can give a metal moments that are too large, or that the real one lacks, and can choose the wrong order."], "caution": "Some of these results are doubtful; see the notes after them.", "values": {"sites": {"Y": {"Vzz_1e21_V_per_m2": 0.84, "asymmetry": 0.72}, "Fe": {"Vzz_1e21_V_per_m2": 1.94, "asymmetry": 0.75}, "Al": {"Vzz_1e21_V_per_m2": -0.89, "asymmetry": 0.03, "Vzz_axis": "along c (towards a neighbouring Al)", "isotope": "27Al", "quadrupole_coupling_size_MHz": 3.17, "highest_NQR_line_MHz": 0.951}, "C": {"Vzz_1e21_V_per_m2": 2.46, "asymmetry": 0.08}}}, "structure": {"cell": {"a": 3.924, "c": 5.519}, "sites": [["Y", "1a", 0, 0, 0], ["Fe", "2e", 0, 0.5, 0.5], ["Al", "2h", 0.5, 0.5, 0.2316], ["C", "1b", 0, 0, 0.5]], "relaxed_in": "r²SCAN", "starting_structure": "a calculated one from the Alexandria database"}, "ground_state": {"method": "r²SCAN", "program": "dft", "energy_above_hull_meV_per_atom": 141, "magnetic_order": "antiferromagnetic"}, "notes_on_the_results": {"notes": ["By Löwdin's projections, Al's p orbital along the axis of Vzz holds 0.80 electrons, and the two across it 0.79 each on average. These counts move charge from anions to cations, so they compare only between sites with like neighbours, and to about 0.03 electron. In our tests an imbalance of under 0.2 electron followed the gradient poorly.", "At Y, Fe and C, a coarser mesh of k-points may change the gradient by up to a quarter, or by 0.04 × 10²¹ V/m² where it is small.", "The remaining notes are on the crystal's structure and ground state.", "In its magnetic order, a distortion strains the crystal by up to 0.4%, which is averaged out in the structure that is given."]}, "run_times": {"this_property": ["r²SCAN single point with electric field gradients, 2 runs (12 atoms, spin-polarised): 23 s (600 k-points) and 48 s (1,024 k-points) on 16 vCPUs (AMD EPYC).", "r²SCAN single point (12 atoms, 600 k-points, spin-polarised): 35 s on 16 vCPUs (AMD EPYC).", "Together these used 28 vCPU-minutes."]}}